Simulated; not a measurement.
{"material": "amorphous Si₈₆Ba₁₄ oxynitride with 83% N", "family": "silicate glasses and oxynitrides", "design": {"base": "Si", "second": "Ba", "second_percent": 14, "third": null, "third_percent": 0, "fourth": null, "fourth_percent": 0, "nitrogen": 83}, "nominal_atomic_percent": {"Ba": 6.05, "N": 47.14, "O": 9.65, "Si": 37.16}, "method": "One cell of this glass, which learned potentials quenched from the melt and DFT then relaxed. One cell's values scatter about the glass's. Springs kept the hot anions from pairing. So fast a quench leaves more disorder than a real glass has, and the composition may really crystallise or unmix. VASP then calculated the cells in r²SCAN+rVV10 at one k-point, without spin. A cell counts as relaxed if no force is over 0.15 eV/Å. A learned potential proposes how the ions follow a strain or a field, and directions in which it slides are pinned. That can leave one cell's modulus a fifth too high. The moduli are Voigt's averages, an upper bound. Neighbours are counted within 1.32 times the cation's usual distance to its three nearest anions, and their means are over the cations. The mean bond length averages each kind of bond's median. The formation energy is from the elements' crystals and molecules, whose runs had their own cutoff and k-meshes, with no correction. The electrons' responses are plain r²SCAN's. The spectrum is of independent electrons on a finer mesh, with the empty bands raised by HSE06's shift. Tauc's line is fitted where α is 30,000 to 200,000 per cm, and no gap is given where it ends well below the cells' lowest transitions. The index is at 633 nm, from ε∞ in a finite field, with that spectrum's dispersion.", "check_against_measurements": {"summary": "Against measurements on dense films and bulk glasses of oxides and oxynitrides, this method's mean error, and its root-mean-square error in a change, were: density 1% low and 5% (45 cases); Young's modulus 18% low and 21% (29 cases); index 1% high and 3% (34 cases); dielectric constant κ 3% low and 37% (76 cases); Tauc gap 13% low and 23% (31 cases, and 1 with no value). Over amorphous materials of all sorts, they were 1% high and 2% for 50 bond lengths, and 1% high and 13% for 53 coordination numbers. No formation energy or thermal conductivity was compared.", "properties": {"density": {"bar": "met", "least_change_taken_as_resolved": "12%"}, "Young's modulus": {"bar": "missed, with an error in a change of 21% (23% among films), against a bar of 11% and 64% for predicting no change", "least_change_taken_as_resolved": "26%"}, "refractive index": {"bar": "missed, with an error in a change of 4.1% among films, against a bar of 3.5% and 19% for predicting no change", "least_change_taken_as_resolved": "7%"}, "dielectric constant κ": {"bar": "missed, with an error in a change of 37% (45% among films), against a bar of 15% and 90% for predicting no change", "least_change_taken_as_resolved": "57%"}, "Tauc gap": {"bar": "missed, with an error in a change of 23%, against a bar of 9% and 39% for predicting no change", "least_change_taken_as_resolved": "26%"}, "mean bond length": {"bar": "missed, with an error in a change of 2.7% among films, against a bar of 2% and 22% for predicting no change", "least_change_taken_as_resolved": "4%"}, "mean coordination number": {"bar": "missed, with an error in a change of 13% (15% among films), against a bar of 10% and 69% for predicting no change", "least_change_taken_as_resolved": "17%"}}}, "atoms_in_the_cell": {"Ba": 6, "N": 48, "O": 10, "Si": 38}, "density_g_per_cm3": 3.185, "youngs_modulus_gpa": 140.978, "mean_coordination": 4.364, "mean_bond_length_angstrom": 1.983, "formation_energy_ev_per_atom": -1.412, "bulk_modulus_gpa": 88.307, "shear_modulus_gpa": 57.126, "failures": [], "structure_from_the_learned_potential": {"cubic_cell_side_angstrom": 11.238, "positions_angstrom": {"Ba": [[0.297, 3.416, 0.418], [9.001, 0.446, 0.04], [4.714, 2.651, 9.529], [10.922, 9.376, 6.514], [5.933, 10.993, 6.486], [3.658, 1.115, 2.102]], "N": [[0.989, 5.591, 10.251], [2.302, 4.377, 2.116], [6.266, 10.611, 1.961], [3.181, 7.072, 2.889], [7.701, 5.888, 5.877], [1.714, 9.767, 1.974], [0.31, 1.294, 9.62], [3.575, 4.408, 6.771], [3.185, 10.281, 6.362], [10.885, 10.25, 3.985], [2.068, 3.222, 8.621], [1.793, 8.622, 4.643], [7.734, 7.438, 8.678], [9.821, 5.247, 8.685], [1.386, 3.374, 5.328], [4.428, 9.124, 0.853], [1.013, 1.01, 6.792], [8.179, 3.655, 4.194], [10.795, 2.959, 7.24], [3.614, 6.38, 0.29], [5.847, 3.912, 5.414], [6.556, 7.408, 0.187], [1.901, 8.219, 10.674], [1.118, 5.633, 7.419], [3.24, 5.969, 8.979], [6.797, 8.477, 6.226], [9.528, 3.26, 2.06], [8.633, 0.814, 2.978], [10.783, 9.758, 0.003], [5.999, 1.252, 4.213], [10.685, 7.604, 9.103], [4.99, 5.538, 2.376], [6.016, 8.041, 3.387], [5.621, 6.093, 7.428], [5.046, 7.938, 9.581], [3.653, 3.139, 4.245], [0.248, 7.658, 2.955], [4.135, 10.053, 3.692], [9.606, 5.796, 3.409], [7.542, 5.272, 1.717], [1.604, 5.636, 4.554], [8.086, 3.451, 7.141], [11.17, 0.754, 1.752], [8.989, 7.912, 4.554], [6.875, 9.943, 10.297], [2.095, 10.951, 11.153], [10.226, 5.234, 5.953], [10.466, 1.755, 4.444]], "O": [[5.089, 0.66, 11.133], [5.855, 3.143, 2.502], [3.632, 1.669, 6.567], [7.346, 10.173, 4.341], [2.805, 0.374, 8.657], [0.828, 9.902, 8.889], [5.579, 4.063, 0.071], [8.801, 7.809, 1.803], [4.621, 6.352, 5.049], [8.929, 6.447, 10.914]], "Si": [[4.828, 6.784, 3.505], [0.775, 9.268, 3.302], [7.52, 4.098, 5.74], [5.807, 10.519, 0.244], [3.098, 3.037, 5.873], [7.059, 7.039, 7.02], [9.158, 6.708, 9.338], [2.321, 6.554, 10.409], [2.598, 0.43, 7.026], [7.922, 6.729, 0.922], [8.708, 4.552, 2.731], [2.241, 4.161, 3.79], [7.059, 0.236, 3.339], [0.147, 2.144, 5.808], [5.214, 9.388, 2.614], [0.302, 8.812, 10.068], [0.672, 5.053, 5.874], [2.615, 9.385, 0.54], [6.02, 4.473, 1.535], [4.934, 5.172, 6.111], [5.478, 2.855, 4.087], [0.158, 5.968, 8.85], [9.141, 2.418, 3.492], [10.408, 0.417, 3.249], [9.142, 6.175, 5.018], [1.463, 0.057, 9.594], [1.719, 7.118, 3.757], [3.367, 5.68, 1.831], [6.765, 8.315, 9.886], [9.798, 7.43, 3.033], [9.575, 4.174, 7.336], [4.637, 6.694, 8.593], [4.862, 7.545, 0.073], [3.125, 9.626, 4.886], [0.62, 10.711, 0.935], [7.317, 8.546, 4.624], [2.447, 4.74, 8.049], [0.733, 2.232, 8.285]]}}, "structure_relaxed_by_dft": {"cubic_cell_side_angstrom": 11.239, "positions_angstrom": {"Ba": [[0.322, 3.418, 0.428], [9.01, 0.506, 0.073], [4.697, 2.625, 9.492], [10.984, 9.396, 6.531], [5.894, 10.992, 6.443], [3.637, 1.112, 2.097]], "N": [[0.99, 5.59, 10.244], [2.325, 4.358, 2.112], [6.257, 10.62, 1.962], [3.172, 7.046, 2.882], [7.705, 5.888, 5.871], [1.718, 9.773, 1.988], [0.322, 1.303, 9.643], [3.58, 4.404, 6.779], [3.152, 10.257, 6.381], [10.913, 10.253, 4.0], [2.067, 3.23, 8.627], [1.8, 8.594, 4.638], [7.728, 7.451, 8.677], [9.809, 5.27, 8.676], [1.397, 3.371, 5.338], [4.422, 9.128, 0.861], [1.016, 1.014, 6.807], [8.187, 3.654, 4.187], [10.792, 2.954, 7.251], [3.613, 6.371, 0.272], [5.848, 3.918, 5.408], [6.549, 7.407, 0.181], [1.889, 8.221, 10.689], [1.11, 5.632, 7.414], [3.228, 5.993, 8.963], [6.795, 8.483, 6.223], [9.532, 3.247, 2.05], [8.651, 0.805, 2.992], [10.782, 9.783, 0.018], [6.008, 1.252, 4.209], [10.689, 7.618, 9.114], [5.005, 5.547, 2.347], [6.015, 8.038, 3.389], [5.625, 6.099, 7.424], [5.042, 7.952, 9.576], [3.654, 3.124, 4.249], [0.238, 7.655, 2.944], [4.149, 10.05, 3.726], [9.598, 5.798, 3.403], [7.553, 5.259, 1.687], [1.588, 5.618, 4.536], [8.089, 3.454, 7.143], [11.199, 0.769, 1.778], [8.99, 7.919, 4.547], [6.88, 9.958, 10.311], [2.101, 10.956, 11.172], [10.223, 5.209, 5.938], [10.471, 1.753, 4.455]], "O": [[5.061, 0.659, 11.13], [5.857, 3.146, 2.504], [3.634, 1.652, 6.568], [7.335, 10.172, 4.333], [2.812, 0.379, 8.667], [0.836, 9.917, 8.91], [5.557, 4.034, 0.063], [8.779, 7.823, 1.809], [4.608, 6.346, 5.036], [8.939, 6.484, 10.914]], "Si": [[4.824, 6.779, 3.491], [0.781, 9.256, 3.307], [7.52, 4.097, 5.735], [5.8, 10.528, 0.249], [3.105, 3.034, 5.882], [7.06, 7.044, 7.017], [9.156, 6.731, 9.335], [2.316, 6.564, 10.403], [2.594, 0.419, 7.037], [7.914, 6.737, 0.915], [8.716, 4.549, 2.716], [2.26, 4.151, 3.79], [7.067, 0.238, 3.331], [0.147, 2.146, 5.819], [5.217, 9.39, 2.627], [0.297, 8.824, 10.087], [0.669, 5.044, 5.866], [2.614, 9.38, 0.552], [6.026, 4.464, 1.52], [4.932, 5.18, 6.111], [5.48, 2.852, 4.088], [0.151, 5.98, 8.848], [9.148, 2.418, 3.493], [10.428, 0.413, 3.269], [9.147, 6.18, 5.017], [1.475, 0.066, 9.617], [1.707, 7.1, 3.741], [3.379, 5.668, 1.814], [6.758, 8.329, 9.888], [9.787, 7.434, 3.027], [9.58, 4.18, 7.341], [4.645, 6.695, 8.6], [4.857, 7.542, 0.071], [3.123, 9.602, 4.9], [0.626, 10.72, 0.952], [7.315, 8.546, 4.623], [2.444, 4.75, 8.05], [0.735, 2.234, 8.298]]}}, "run_times": ["melt and quench on the learned potential PET-MAD-S 1.6 (with VASP's single points, to correct its pressure), 6 runs (97 to 102 atoms): 5,906 to 9,650 s each on 4 vCPUs (AMD EPYC, Intel Xeon).", "r²SCAN+rVV10 relaxation in VASP, 6 runs (97 to 102 atoms): 317 to 1,073 s each on 16 vCPUs (AMD EPYC, Intel Xeon).", "r²SCAN response to a field in VASP, 4 runs (97 to 102 atoms): 620 to 1,733 s each on 16 vCPUs (AMD EPYC, Intel Xeon).", "r²SCAN+rVV10 force constants in VASP, 4 runs (97 to 102 atoms): 595 to 760 s each on 16 vCPUs (AMD EPYC).", "r²SCAN+rVV10 elastic constants in VASP, 6 runs (97 to 102 atoms): 777 to 1,503 s each on 16 vCPUs (AMD EPYC, Intel Xeon).", "HSE06 levels in VASP, 4 runs (97 to 102 atoms): 122 to 231 s each on 16 vCPUs (AMD EPYC, Intel Xeon).", "r²SCAN optical spectrum in VASP, 4 runs (97 to 102 atoms): 420 to 964 s each on 16 vCPUs (AMD EPYC, Intel Xeon)."]}